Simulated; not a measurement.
{"material": "amorphous Be₀.₅Hf₀.₅O₀.₉₁N₀.₃₉ on monolayer MoS₂", "family": "amorphous insulators on monolayer channels", "design": {"channel": "MoS2", "host": "Hf", "guest": "Be", "share": 0.5, "nitrogen": 0.3}, "what": "one periodic stack of amorphous Be₀.₅Hf₀.₅O₀.₉₁N₀.₃₉ and monolayer MoS₂, with two interfaces", "formula": "Be29Hf29Mo12H8N24O55S24", "method": "A stack is periodic, with one perfect trigonal prismatic sheet of 12 formula units between the two faces of a film of the insulator. The film was melted and quenched alone by the learned potential PET-MAD, with every mass set to 25 u, and four hydrogens on each face, which extra anions balance (two H₂O in an oxide). Restraints kept it within 21 Å, the anions apart, and each hydrogen on an anion near its face. That potential, with D3's dispersion, laid the sheet on the film and set the stack's height. Then r²SCAN+rVV10 relaxed its atoms for up to about eight steps at Γ, and r²SCAN at one other k-point lined up the sheet and the film's middle by the potentials at their atoms. The insulator's edges are medians over 6 cells of the glass alone, which PET-MAD quenched and r²SCAN relaxed. They are from PBE0 with 1/ε∞ of exact exchange, in one snapshot of PET-MAD's zero-point and 300 K vibrations. The sheet is cut from the 2H crystal, as r²SCAN+rVV10 relaxes that. Its edges are the free sheet's in HSE06, each moved as spin–orbit coupling moves r²SCAN's. The code is our DFT code, but for the crystal, the spin–orbit shifts and the glass's ε∞, which are VASP's.", "check_against_measurements": {"summary": "This method failed its check, against 20 barriers for holes by photoemission on MoS₂ and WS₂ of one or more layers. A change of insulator was 1.31 eV off (root mean square), where 0.5 was allowed and predicting no change gives 1.28. The values were 1.0 eV off, and the worst, one each of TiO₂ and ZnO, 2.5 eV. Three changes of channel on silica were 0.95 eV off, against 0.57. Six conduction edges by internal photoemission were from 0.4 eV too low to 1.4 eV too high. These figures are from before hydrogen was tethered to the anions in the melt. The channel's gap, which the barrier for electrons subtracts, is unchecked, as are the density, the permittivity and the bonds.", "properties": {}}, "caveats": ["The barriers rest on the dipoles of the film's faces, which the potential and the assumed amount of hydrogen set, and the standard errors leave that out. The potential feels no long-range field, and nothing keeps a film unpolarised. So a stack's barriers are for the film's middle, between faces whose own can differ by 2 eV. An insulator that is grown on a sheet may meet it quite differently, and its screening of the sheet's gap isn't included.", "A stack has a gap if r²SCAN gives it over 0.3 eV at its one k-point. The others are averaged in, and the mean is unsound if they are the majority.", "By our own rule, a cell is partly crystallised if its cations' strongest Bragg peak is over half a perfect crystal's. Glassy ones have 0.15 to 0.4 of it, and some lie between.", "The hybrid's gaps of these glasses can miss those of real films by about 2 eV either way. Silica's is 9.9 eV against a measured 8.9 (Afanas'ev and Stesmans, 2000).", "The quick quench leaves defects in some films, such as molecules of water, or silicon with under four anions."], "against_photoemission": "This very pair wasn't compared. In the check's Hf₀.₆₄Al₀.₃₆O₁.₈₂ on multilayer MoS₂, the barrier for holes is 0.34 eV below one group's measured value. In the check's HfO₂ on multilayer MoS₂, the barrier for holes is 0.19 eV above the median of 2 series of measurements (whose values span 0.2 eV). Nitrogen moves the valence edge, and this design may miss by another amount.", "this_stack": {"electron_barrier_ev": 2.323, "hole_barrier_ev": 0.376, "r2scan_gap_at_one_k_point_ev": 1.603}, "mean_of_all_stacks": {"electron_barrier_ev": 2.311, "hole_barrier_ev": 0.383, "percent_with_a_gap": 100.0}, "partly_crystallised": false, "strongest_bragg_peak_of_the_cations": 0.151, "closest_pair_across_without_hydrogen": {"atoms": "S–O", "angstrom": 2.84}, "hydrogens_on_no_anion": 0, "oxygens_with_two_or_more_hydrogens": 0, "quench_ps": 14.4, "structure_from_learned_potential": {"lattice_angstrom": [[11.0, 0.0, 0.0], [-5.5, 9.526, 0.0], [0.0, 0.0, 25.325]], "sites_fractional": [["Mo", 0.1549, 0.642, 0.0512], ["S", 0.8239, 0.3104, 0.9894], ["S", 0.8222, 0.309, 0.112], ["Mo", 0.3237, 0.976, 0.0513], ["S", 0.9871, 0.6418, 0.9906], ["S", 0.9876, 0.6409, 0.1133], ["Mo", 0.1561, 0.1434, 0.0512], ["S", 0.8229, 0.8097, 0.9899], ["S", 0.819, 0.8095, 0.112], ["Mo", 0.3223, 0.4764, 0.0506], ["S", 0.9899, 0.1431, 0.9892], ["S", 0.989, 0.1435, 0.1122], ["Mo", 0.4891, 0.8099, 0.0507], ["S", 0.1557, 0.4768, 0.9894], ["S", 0.1558, 0.4757, 0.1122], ["Mo", 0.4894, 0.3102, 0.0502], ["S", 0.1535, 0.9722, 0.9924], ["S", 0.1582, 0.978, 0.1125], ["Mo", 0.6541, 0.6418, 0.0505], ["S", 0.3221, 0.3089, 0.9892], ["S", 0.3237, 0.3109, 0.112], ["Mo", 0.8219, 0.9771, 0.0506], ["S", 0.4886, 0.6439, 0.9897], ["S", 0.4883, 0.6431, 0.1119], ["Mo", 0.6562, 0.1433, 0.0503], ["S", 0.3216, 0.8088, 0.9895], ["S", 0.323, 0.8095, 0.1125], ["Mo", 0.8212, 0.4752, 0.0511], ["S", 0.4886, 0.1427, 0.989], ["S", 0.4907, 0.1448, 0.1118], ["Mo", 0.9872, 0.8074, 0.0524], ["S", 0.6562, 0.4765, 0.989], ["S", 0.6543, 0.4759, 0.1119], ["Mo", 0.9895, 0.3098, 0.0507], ["S", 0.6554, 0.9763, 0.989], ["S", 0.6555, 0.9775, 0.1119], ["O", 0.7431, 0.6794, 0.4523], ["N", 0.3876, 0.1278, 0.375], ["O", 0.5654, 0.1169, 0.8174], ["O", 0.2274, 0.4466, 0.657], ["Be", 0.783, 0.8754, 0.6744], ["N", 0.3327, 0.6848, 0.8184], ["Be", 0.6797, 0.5315, 0.7304], ["Be", 0.5541, 0.5554, 0.3533], ["O", 0.5504, 0.6717, 0.3873], ["Hf", 0.6989, 0.0625, 0.5022], ["N", 0.4731, 0.5612, 0.4953], ["Hf", 0.039, 0.0569, 0.7059], ["Hf", 0.4505, 0.8934, 0.7903], ["N", 0.0232, 0.7936, 0.4328], ["O", 0.5301, 0.4355, 0.7017], ["Be", 0.3792, 0.3715, 0.727], ["O", 0.0072, 0.1841, 0.6458], ["O", 0.5826, 0.8674, 0.5475], ["Be", 0.8962, 0.3455, 0.8649], ["Hf", 0.5038, 0.6469, 0.8053], ["Hf", 0.586, 0.4469, 0.6253], ["O", 0.2938, 0.8277, 0.7264], ["N", 0.5732, 0.1096, 0.5439], ["Be", 0.3687, 0.3373, 0.8494], ["Be", 0.1063, 0.0946, 0.8563], ["O", 0.7251, 0.4132, 0.7603], ["Be", 0.028, 0.8777, 0.268], ["O", 0.2018, 0.2577, 0.8475], ["N", 0.6795, 0.6226, 0.7816], ["O", 0.4368, 0.1346, 0.7382], ["Hf", 0.849, 0.734, 0.383], ["Hf", 0.3919, 0.0993, 0.5361], ["O", 0.91, 0.8945, 0.6443], ["O", 0.8244, 0.5093, 0.3831], ["N", 0.0326, 0.8921, 0.3273], ["Hf", 0.2292, 0.2783, 0.6212], ["O", 0.5258, 0.5898, 0.6061], ["Be", 0.0435, 0.936, 0.6014], ["Hf", 0.2465, 0.4794, 0.5027], ["Hf", 0.0552, 0.1464, 0.4922], ["Hf", 0.4887, 0.0029, 0.3992], ["O", 0.4858, 0.7361, 0.7293], ["O", 0.6867, 0.1751, 0.4313], ["O", 0.8422, 0.0345, 0.5525], ["Be", 0.6016, 0.6238, 0.5469], ["O", 0.1889, 0.0382, 0.8878], ["O", 0.071, 0.5188, 0.4578], ["O", 0.4273, 0.2759, 0.4871], ["Hf", 0.6454, 0.1964, 0.7303], ["Be", 0.5841, 0.6433, 0.4461], ["O", 0.9067, 0.3034, 0.3635], ["Hf", 0.8909, 0.7886, 0.7898], ["Be", 0.7263, 0.8773, 0.5753], ["N", 0.412, 0.2633, 0.6054], ["O", 0.1587, 0.0631, 0.6344], ["O", 0.7616, 0.3633, 0.8671], ["N", 0.9416, 0.9648, 0.841], ["O", 0.6352, 0.4841, 0.5405], ["Be", 0.4231, 0.1254, 0.8049], ["Be", 0.8925, 0.134, 0.6001], ["Be", 0.7345, 0.4183, 0.5456], ["N", 0.094, 0.5025, 0.7557], ["N", 0.8126, 0.9, 0.3744], ["Be", 0.4734, 0.795, 0.502], ["O", 0.9996, 0.6793, 0.7796], ["N", 0.0827, 0.5954, 0.6603], ["O", 0.9587, 0.1139, 0.3169], ["O", 0.1454, 0.0834, 0.432], ["O", 0.8307, 0.6597, 0.8633], ["O", 0.8432, 0.3295, 0.6867], ["Be", 0.9094, 0.7487, 0.6526], ["Hf", 0.8118, 0.0977, 0.3763], ["Hf", 0.1826, 0.9536, 0.3857], ["N", 0.488, 0.5024, 0.8654], ["Hf", 0.1711, 0.7269, 0.5952], ["N", 0.155, 0.2967, 0.5509], ["Be", 0.9958, 0.5207, 0.5184], ["O", 0.0077, 0.184, 0.7616], ["O", 0.6992, 0.5971, 0.3278], ["O", 0.4548, 0.3936, 0.3604], ["Hf", 0.1345, 0.643, 0.8303], ["O", 0.0954, 0.5049, 0.5624], ["Be", 0.9445, 0.9744, 0.3351], ["Be", 0.5042, 0.4311, 0.5054], ["N", 0.5776, 0.1433, 0.654], ["O", 0.2818, 0.8354, 0.3894], ["O", 0.3363, 0.4575, 0.7645], ["O", 0.4576, 0.277, 0.8273], ["O", 0.0437, 0.9687, 0.5353], ["N", 0.1943, 0.3351, 0.4469], ["N", 0.6267, 0.3224, 0.3058], ["O", 0.0344, 0.7894, 0.617], ["O", 0.3087, 0.9598, 0.4785], ["O", 0.0975, 0.9316, 0.7419], ["Hf", 0.5201, 0.9644, 0.6093], ["O", 0.1121, 0.7578, 0.8843], ["N", 0.0435, 0.691, 0.5273], ["Hf", 0.9365, 0.5266, 0.7214], ["Hf", 0.0283, 0.3951, 0.6311], ["Be", 0.6934, 0.2061, 0.8495], ["O", 0.7526, 0.7581, 0.5527], ["N", 0.3256, 0.9527, 0.601], ["Hf", 0.136, 0.3645, 0.7973], ["O", 0.8451, 0.2421, 0.5948], ["Be", 0.2028, 0.909, 0.8664], ["Be", 0.5092, 0.7148, 0.6285], ["O", 0.0148, 0.885, 0.2135], ["Be", 0.481, 0.2685, 0.3426], ["Be", 0.2137, 0.8943, 0.7595], ["N", 0.6473, 0.0162, 0.742], ["Hf", 0.6597, 0.4674, 0.8362], ["Be", 0.638, 0.8324, 0.3681], ["Be", 0.6104, 0.8785, 0.7067], ["Hf", 0.8708, 0.3876, 0.4245], ["O", 0.6192, 0.8557, 0.8262], ["Hf", 0.2695, 0.632, 0.7077], ["N", 0.8338, 0.9075, 0.7363], ["Hf", 0.3628, 0.1068, 0.6626], ["N", 0.2991, 0.9443, 0.8151], ["O", 0.2625, 0.23, 0.7044], ["O", 0.8854, 0.1332, 0.4557], ["O", 0.8339, 0.4149, 0.5046], ["Be", 0.7263, 0.4742, 0.3356], ["Hf", 0.9188, 0.7724, 0.5065], ["Be", 0.7382, 0.2689, 0.6288], ["O", 0.054, 0.4411, 0.8581], ["N", 0.6518, 0.8703, 0.644], ["O", 0.8094, 0.6159, 0.6854], ["O", 0.3136, 0.7043, 0.5068], ["Hf", 0.8003, 0.0228, 0.7958], ["O", 0.7385, 0.4026, 0.6059], ["O", 0.5462, 0.9052, 0.4571], ["N", 0.6098, 0.966, 0.3519], ["O", 0.8272, 0.1897, 0.844], ["Hf", 0.3263, 0.2721, 0.4211], ["Hf", 0.178, 0.7445, 0.4622], ["O", 0.3727, 0.735, 0.6289], ["H", 0.6606, 0.252, 0.3057], ["H", 0.9392, 0.8519, 0.1888], ["H", 0.6112, 0.3379, 0.2674], ["H", 0.0282, 0.2008, 0.3018], ["H", 0.2752, 0.1109, 0.9028], ["H", 0.9132, 0.6783, 0.8842], ["H", 0.902, 0.9203, 0.8771], ["H", 0.4854, 0.5332, 0.9032]]}, "structure_after_r2scan": {"lattice_angstrom": [[11.0, 0.0, 0.0], [-5.5, 9.526, 0.0], [0.0, 0.0, 25.325]], "sites_fractional": [["Mo", 0.2228, 0.6172, 0.0497], ["S", 0.8897, 0.2848, 0.9873], ["S", 0.8894, 0.2843, 0.111], ["Mo", 0.39, 0.9504, 0.0503], ["S", 0.0564, 0.6172, 0.9882], ["S", 0.0559, 0.6162, 0.1115], ["Mo", 0.2224, 0.1163, 0.0498], ["S", 0.8907, 0.785, 0.9879], ["S", 0.8885, 0.7841, 0.1108], ["Mo", 0.3889, 0.4507, 0.0492], ["S", 0.0557, 0.1178, 0.9882], ["S", 0.0562, 0.1178, 0.1112], ["Mo", 0.556, 0.7847, 0.0497], ["S", 0.2224, 0.4513, 0.9875], ["S", 0.223, 0.4505, 0.1112], ["Mo", 0.5562, 0.2841, 0.0491], ["S", 0.2236, 0.9483, 0.9895], ["S", 0.223, 0.9505, 0.112], ["Mo", 0.7226, 0.6176, 0.0494], ["S", 0.3885, 0.2828, 0.9875], ["S", 0.3896, 0.2841, 0.1108], ["Mo", 0.8893, 0.9514, 0.0496], ["S", 0.5565, 0.619, 0.9884], ["S", 0.5554, 0.6172, 0.111], ["Mo", 0.723, 0.1178, 0.0492], ["S", 0.3891, 0.7843, 0.9878], ["S", 0.3895, 0.7835, 0.1117], ["Mo", 0.8895, 0.451, 0.0494], ["S", 0.5556, 0.1168, 0.9876], ["S", 0.5572, 0.1187, 0.1112], ["Mo", 0.0564, 0.7833, 0.05], ["S", 0.7227, 0.4518, 0.9876], ["S", 0.7224, 0.4507, 0.1109], ["Mo", 0.0563, 0.2847, 0.0494], ["S", 0.7227, 0.9509, 0.9877], ["S", 0.7228, 0.9516, 0.1111], ["O", 0.7253, 0.6939, 0.4524], ["N", 0.3683, 0.1382, 0.3759], ["O", 0.5479, 0.1223, 0.8197], ["O", 0.2081, 0.4535, 0.6574], ["Be", 0.7661, 0.8821, 0.6738], ["N", 0.3224, 0.6998, 0.8234], ["Be", 0.6641, 0.5387, 0.7307], ["Be", 0.5366, 0.565, 0.3532], ["O", 0.532, 0.6809, 0.3869], ["Hf", 0.6811, 0.0729, 0.5023], ["N", 0.4546, 0.5681, 0.495], ["Hf", 0.0221, 0.0648, 0.7054], ["Hf", 0.4319, 0.9019, 0.7915], ["N", 0.0047, 0.8039, 0.4328], ["O", 0.5142, 0.4431, 0.7015], ["Be", 0.3635, 0.3803, 0.7277], ["O", 0.9888, 0.1914, 0.6458], ["O", 0.5664, 0.879, 0.5483], ["Be", 0.883, 0.3556, 0.8639], ["Hf", 0.4878, 0.6566, 0.8062], ["Hf", 0.5699, 0.4557, 0.6246], ["O", 0.2749, 0.8308, 0.7293], ["N", 0.5534, 0.1186, 0.5442], ["Be", 0.3518, 0.3428, 0.8492], ["Be", 0.0885, 0.0977, 0.8571], ["O", 0.7089, 0.4211, 0.7607], ["Be", 0.0203, 0.8411, 0.2726], ["O", 0.1849, 0.2605, 0.8477], ["N", 0.6608, 0.6283, 0.7819], ["O", 0.4201, 0.1386, 0.7397], ["Hf", 0.8297, 0.7435, 0.3831], ["Hf", 0.3716, 0.1083, 0.5369], ["O", 0.8944, 0.9027, 0.6441], ["O", 0.8056, 0.5175, 0.3844], ["N", 0.0128, 0.8999, 0.3261], ["Hf", 0.2126, 0.2874, 0.6211], ["O", 0.5075, 0.5974, 0.6058], ["Be", 0.0284, 0.9449, 0.6012], ["Hf", 0.226, 0.4871, 0.5031], ["Hf", 0.0354, 0.1536, 0.4924], ["Hf", 0.4702, 0.014, 0.4004], ["O", 0.4686, 0.7427, 0.7302], ["O", 0.6693, 0.1851, 0.4314], ["O", 0.8264, 0.0435, 0.5522], ["Be", 0.5845, 0.6329, 0.5467], ["O", 0.1652, 0.0393, 0.8926], ["O", 0.0559, 0.5281, 0.4577], ["O", 0.4065, 0.2837, 0.4876], ["Hf", 0.6285, 0.2045, 0.7308], ["Be", 0.5649, 0.6538, 0.446], ["O", 0.8923, 0.312, 0.3639], ["Hf", 0.8727, 0.7934, 0.7878], ["Be", 0.7089, 0.8865, 0.5754], ["N", 0.3958, 0.2729, 0.6055], ["O", 0.143, 0.073, 0.6339], ["O", 0.7478, 0.3715, 0.8679], ["N", 0.9268, 0.9699, 0.8399], ["O", 0.619, 0.4923, 0.5398], ["Be", 0.4059, 0.1311, 0.806], ["Be", 0.8742, 0.1405, 0.6005], ["Be", 0.7196, 0.4269, 0.5456], ["N", 0.0817, 0.5129, 0.7574], ["N", 0.7925, 0.9077, 0.3715], ["Be", 0.4534, 0.8088, 0.5039], ["O", 0.9878, 0.6902, 0.7799], ["N", 0.0669, 0.6021, 0.6606], ["O", 0.9325, 0.1172, 0.3118], ["O", 0.1277, 0.0938, 0.4321], ["O", 0.8137, 0.6659, 0.8631], ["O", 0.8287, 0.3385, 0.6873], ["Be", 0.8974, 0.76, 0.6535], ["Hf", 0.7941, 0.1046, 0.3748], ["Hf", 0.1628, 0.9634, 0.3853], ["N", 0.4702, 0.5069, 0.8656], ["Hf", 0.1554, 0.7345, 0.5948], ["N", 0.1363, 0.3054, 0.5513], ["Be", 0.9795, 0.5296, 0.5173], ["O", 0.9913, 0.1899, 0.7617], ["O", 0.6812, 0.6053, 0.3277], ["O", 0.4375, 0.4039, 0.361], ["Hf", 0.1219, 0.6509, 0.831], ["O", 0.0763, 0.5126, 0.5621], ["Be", 0.9214, 0.9785, 0.3302], ["Be", 0.4861, 0.4387, 0.5055], ["N", 0.5617, 0.1571, 0.6547], ["O", 0.2623, 0.8463, 0.3896], ["O", 0.3181, 0.4649, 0.7655], ["O", 0.4411, 0.283, 0.8275], ["O", 0.0294, 0.9779, 0.5355], ["N", 0.1726, 0.3421, 0.4476], ["N", 0.609, 0.331, 0.3074], ["O", 0.0202, 0.7986, 0.6169], ["O", 0.2921, 0.9686, 0.4789], ["O", 0.0817, 0.9394, 0.7404], ["Hf", 0.5053, 0.977, 0.6104], ["O", 0.0888, 0.7609, 0.8855], ["N", 0.0248, 0.6982, 0.5265], ["Hf", 0.9227, 0.5349, 0.722], ["Hf", 0.0092, 0.4014, 0.63], ["Be", 0.6796, 0.2154, 0.8487], ["O", 0.7343, 0.7672, 0.5529], ["N", 0.3104, 0.9624, 0.6029], ["Hf", 0.1172, 0.368, 0.7979], ["O", 0.8232, 0.246, 0.5954], ["Be", 0.1804, 0.9131, 0.8676], ["Be", 0.4926, 0.7239, 0.6276], ["O", 0.0252, 0.7772, 0.2244], ["Be", 0.4637, 0.279, 0.3436], ["Be", 0.1925, 0.8979, 0.7604], ["N", 0.6291, 0.0228, 0.7425], ["Hf", 0.643, 0.4748, 0.836], ["Be", 0.6186, 0.8409, 0.3672], ["Be", 0.594, 0.885, 0.7072], ["Hf", 0.8545, 0.3955, 0.4242], ["O", 0.6066, 0.8636, 0.8272], ["Hf", 0.2532, 0.6369, 0.7064], ["N", 0.8157, 0.914, 0.7358], ["Hf", 0.3453, 0.1172, 0.664], ["N", 0.2789, 0.9529, 0.8167], ["O", 0.2472, 0.2392, 0.7044], ["O", 0.8647, 0.1346, 0.4547], ["O", 0.8176, 0.4202, 0.5047], ["Be", 0.7093, 0.4834, 0.3363], ["Hf", 0.9017, 0.781, 0.5068], ["Be", 0.7224, 0.2799, 0.6298], ["O", 0.0421, 0.4492, 0.8597], ["N", 0.6351, 0.8787, 0.644], ["O", 0.801, 0.6312, 0.6889], ["O", 0.2944, 0.7153, 0.5099], ["Hf", 0.7821, 0.0288, 0.7955], ["O", 0.726, 0.4151, 0.6063], ["O", 0.525, 0.9146, 0.4582], ["N", 0.5894, 0.9745, 0.353], ["O", 0.8146, 0.2014, 0.8418], ["Hf", 0.3075, 0.2823, 0.4213], ["Hf", 0.1614, 0.7543, 0.462], ["O", 0.356, 0.7432, 0.6294], ["H", 0.6439, 0.2612, 0.3065], ["H", 0.9676, 0.7632, 0.194], ["H", 0.5928, 0.3473, 0.2692], ["H", 0.0059, 0.2053, 0.2989], ["H", 0.2562, 0.1162, 0.9024], ["H", 0.901, 0.6893, 0.8822], ["H", 0.8855, 0.9198, 0.8751], ["H", 0.4664, 0.5417, 0.9024]]}, "definitions": "The barrier for holes is the channel's valence edge less the insulator's, and that for electrons is the insulator's conduction edge less the channel's. By our own rule, the glass's valence edge passes over one filled level for every 20 anions, which in oxides usually puts it 0.2 to 0.7 eV under the highest, and with nitrogen can put it further. Its conduction edge passes over up to as many empty levels that are spread over fewer than ten atoms.", "run_times": ["r²SCAN and HSE06 on the channel in our DFT code, 2 runs (3 to 12 atoms): 8 to 30 s each on 16 vCPUs (AMD EPYC, Intel Xeon).", "melt, quench and vibrations of the glass with PET-MAD, 6 runs (120 atoms): 2,384 to 2,789 s each on 4 vCPUs (AMD EPYC).", "r²SCAN relaxation of the glass in our DFT code, 6 runs (120 atoms): 161 to 2,088 s each on 16 vCPUs (AMD EPYC, Intel Xeon).", "levels of the glass in our DFT code, once with HSE06 and twice with dielectric-dependent PBE0, 6 runs (120 atoms): 482 to 999 s each on 16 vCPUs (AMD EPYC, Intel Xeon).", "melt and quench of the film with PET-MAD, 16 runs (145 atoms): 2,393 to 2,933 s each on 4 vCPUs (AMD EPYC).", "relaxation of the sheet on the film with PET-MAD and D3, 16 runs (181 atoms): 491 to 1,113 s each on 4 vCPUs (AMD EPYC).", "r²SCAN+rVV10 relaxation of the stack in our DFT code, 16 runs (181 atoms): 78 to 226 s each on 16 vCPUs (AMD EPYC, Intel Xeon)."]}